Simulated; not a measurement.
{"material": "LaSe on SiGe(001)", "family": "metallic compounds on silicon and germanium", "design": {"semiconductor": "SiGe", "face": "(001)", "contact": "LaSe"}, "name": "LaSe on SiGe(001)", "semiconductor": "SiGe", "semiconductor_face": "(001)", "contact": "LaSe", "contact_structure": "relaxed from COD 1539378", "contact_space_group": "Fm-3m", "spin": "none, so any magnetic order is left out", "terminating_element": null, "segregated_element": null, "method": "Periodic cells of alternating semiconductor and contact, each with two interfaces and its own orientation of the contact, which takes the strain. The learned potential PET-MAD chose each cell's endings and arrangement. Our DFT code then relaxed all but the semiconductor's middle in r²SCAN (PAW, 480 eV). A barrier joins r²SCAN's Fermi level to the bulk's HSE06 band edges through the electrostatic potential in that middle, with spin–orbit coupling in the valence edge. It and the interface energy are means of the cell's two interfaces. The interface energy is against the bulk semiconductor and the strained contact, whose strain energy is the learned potential's, at the chemical potentials given, and against the pure element for any added atoms. A relaxation has settled once its forces are under 0.12 eV/Å and the next step promises under 0.03 eV, or once they are under 0.35 eV/Å and two steps have gained under 0.03 eV.", "check_against_measurements": {"summary": "This method failed its comparison with measurements on such contacts. Against published barriers of 12 compound contacts on Si and Ge, half of them sputtered nitrides and most with one reading, it was 0.30 eV off (root mean square). The difference between two contacts was 0.36 eV off, which is worse than the 0.26 eV of predicting none, and had the right sign in only 7 of 18 pairs that differ by 0.2 eV or more. Three of the nitrides, including the worst miss, had an amorphous layer at the interface, which the calculation lacks, but it fails without them too. SiGe and interface energies are unchecked. So these values are this method's, and aren't known to be a real contact's.", "properties": {}}, "notes": ["with one cell, the barrier is that of the arrangement found, and another search could give a different one", "every interface is clean and at 0 K; the search lets the outer 3 to 4 Å of each crystal mix, which for a reactive metal can take up most or all of the contact, as that may be only 11 Å thick", "the search is short and can miss the lowest arrangement, and the barriers have no image lowering or band bending", "the k-mesh is shifted to leave out the zone's centre, so states at a band's very edge aren't sampled; a negative barrier means that the Fermi level lies in the band, and its size is rough", "VASP supplied the band edges' small steps from the k-mesh to the true extrema, and the spin–orbit shift", "SiGe is an ordered crystal, which stands for the alloy with equal parts"], "caution": "Some of these results are doubtful; see the notes after them.", "electron_barrier_eV": 1.0, "hole_barrier_eV": 0.03, "hse06_band_gap_eV": 1.03, "interface_energy_J_per_m2": 0.63, "values_are": "means over the cells", "cells_without_a_result": 0, "barrier_standard_error_eV": 0.14, "barrier_standard_error_is": "from the 0.14 eV by which such a contact's cells usually scatter", "chemical_potentials_against_the_elements_eV": {"Si": 0.01, "Ge": 0.01, "La": -2.26, "Se": -2.26}, "cells": [{"contact_face": "(100)", "contact_strains_percent": [1.5, 1.5], "area_angstrom2": 76.9, "formula": "Ge50La20Se20Si45", "electron_barrier_eV": 1.0, "hole_barrier_eV": 0.03, "interface_energy_J_per_m2": 0.63, "k_mesh": [4, 4, 1], "largest_force_eV_per_angstrom": 0.06, "relaxation_settled": true, "thickest_mixed_layer_angstrom": 0.0, "contact_atoms": 40, "contact_atoms_over_3.6_angstrom_from_the_semiconductors": 27, "structure_from_the_learned_potential": {"lattice_angstrom": [[3.921, 7.841, 0.0], [-7.841, 3.921, 0.0], [0.965, -5.163, 43.204]], "species": ["Se", "Se", "Se", "Se", "La", "La", "La", "La", "Ge", "Ge", "Ge", "Ge", "Ge", "Si", "Si", "Si", "Si", "Si", "Ge", "Ge", "Ge", "Ge", "Ge", "Si", "Si", "Si", "Si", "Si", "Ge", "Ge", "Ge", "Ge", "Ge", "Si", "Si", "Si", "Si", "Si", "Ge", "Ge", "Ge", "Ge", "Ge", "Si", "Si", "Si", "Si", "Si", "Ge", "Ge", "Ge", "Ge", "Ge", "Si", "Si", "Si", "Si", "Si", "Ge", "Ge", "Ge", "Ge", "Ge", "Si", "Si", "Si", "Si", "Si", "Ge", "Ge", "Ge", "Ge", "Ge", "Si", "Si", "Si", "Si", "Si", "Ge", "Ge", "Ge", "Ge", "Ge", "Si", "Si", "Si", "Si", "Si", "Ge", "Ge", "Ge", "Ge", "Ge", "Si", "Si", "Si", "Si", "Si", "Ge", "Ge", "Ge", "Ge", "Ge", "La", "La", "La", "La", "Se", "Se", "Se", "Se", "La", "La", "La", "La", "Se", "Se", "Se", "Se", "La", "La", "La", "La", "Se", "Se", "Se", "Se", "La", "La", "La", "La", "Se", "Se", "Se", "Se"], "cartesian_positions_angstrom": [[-0.789, 7.988, -16.376], [0.914, 1.971, -16.374], [-3.312, 4.164, -16.382], [2.835, 5.977, -16.192], [-1.967, 1.492, -16.019], [-2.121, 10.754, -15.747], [-4.121, 6.977, -15.459], [0.164, 5.801, -14.289], [-2.072, 7.895, -13.367], [-1.914, 3.358, -13.237], [-5.816, 4.617, -13.188], [1.945, 8.411, -13.141], [-5.91, 7.271, -13.054], [-0.124, 7.968, -11.894], [-3.878, 3.954, -11.872], [0.039, 0.151, -11.856], [-3.895, 7.771, -11.819], [-0.04, 3.761, -11.723], [-3.929, 9.839, -10.547], [0.005, 5.908, -10.53], [-4.006, 2.027, -10.414], [-3.825, 5.854, -10.384], [0.003, 1.91, -10.242], [1.968, 5.907, -9.116], [-2.03, 9.825, -9.041], [-1.894, 5.881, -9.023], [-2.027, 1.957, -9.001], [-5.81, 5.867, -8.99], [1.982, 3.951, -7.666], [-1.958, 7.854, -7.648], [1.931, 7.824, -7.642], [-1.948, 3.924, -7.62], [-5.886, 3.914, -7.607], [-0.013, 7.842, -6.24], [-3.915, 3.92, -6.236], [-3.915, 7.847, -6.251], [-0.021, 0.001, -6.244], [0.023, 3.921, -6.25], [-3.921, 1.96, -4.852], [-3.921, 5.881, -4.852], [-3.921, 9.802, -4.852], [0.0, 1.96, -4.852], [0.0, 5.881, -4.852], [1.96, 5.881, -3.465], [-1.96, 1.96, -3.465], [-1.96, 5.881, -3.465], [-1.96, 9.802, -3.465], [-5.881, 5.881, -3.465], [1.96, 7.841, -2.079], [-1.96, 3.921, -2.079], [-1.96, 7.841, -2.079], [-5.881, 3.921, -2.079], [1.96, 3.921, -2.079], [-3.921, 7.841, -0.693], [0.0, 0.0, -0.693], [0.0, 3.921, -0.693], [0.0, 7.841, -0.693], [-3.921, 3.921, -0.693], [-3.921, 9.802, 0.693], [0.0, 1.96, 0.693], [0.0, 5.881, 0.693], [-3.921, 1.96, 0.693], [-3.921, 5.881, 0.693], [-1.96, 5.881, 2.079], [-1.96, 9.802, 2.079], [-5.881, 5.881, 2.079], [1.96, 5.881, 2.079], [-1.96, 1.96, 2.079], [-1.96, 7.841, 3.465], [-5.881, 3.921, 3.465], [1.96, 3.921, 3.465], [1.96, 7.841, 3.465], [-1.96, 3.921, 3.465], [0.0, 3.921, 4.852], [0.0, 7.841, 4.852], [-3.921, 3.921, 4.852], [-3.921, 7.841, 4.852], [0.0, 0.0, 4.852], [0.021, 5.866, 6.249], [-3.908, 1.958, 6.228], [-3.922, 5.884, 6.236], [-3.946, 9.809, 6.264], [-0.009, 1.962, 6.249], [-1.947, 9.867, 7.598], [-1.951, 5.811, 7.608], [-5.882, 5.945, 7.629], [-1.972, 1.884, 7.652], [1.941, 5.882, 7.718], [-1.904, 7.838, 8.851], [-5.847, 4.011, 8.987], [-2.018, 3.83, 9.021], [1.939, 3.919, 9.14], [1.936, 7.822, 9.152], [-3.755, 7.802, 10.332], [-7.76, 3.938, 10.428], [-0.14, 7.868, 10.461], [-3.948, 3.956, 10.473], [-0.121, 3.788, 10.505], [-3.332, 9.768, 11.667], [-0.564, 5.854, 11.75], [-0.676, 9.856, 11.79], [-3.354, 5.919, 11.839], [-0.045, 1.836, 11.976], [-5.798, 8.007, 12.895], [-6.968, 3.724, 14.081], [-2.897, 1.803, 14.347], [-1.467, 5.874, 14.636], [1.867, 6.748, 14.796], [-4.144, 4.532, 14.98], [-1.941, 8.753, 14.974], [-0.132, 3.122, 14.977], [-0.106, 2.86, 17.879], [-4.09, 4.778, 17.908], [1.842, 6.719, 17.803], [-2.099, 8.739, 17.879], [-3.032, 1.826, 17.788], [-7.023, 3.822, 17.73], [-1.142, 5.795, 17.834], [-5.015, 7.725, 17.882], [-6.986, 3.816, 20.842], [-3.059, 1.853, 20.894], [-5.025, 7.738, 20.939], [-1.108, 5.77, 20.921], [1.833, 6.756, 20.854], [-2.079, 8.711, 20.905], [-0.123, 2.835, 20.906], [-4.043, 4.789, 20.958], [-2.056, 8.723, 23.925], [1.818, 6.79, 23.896], [-4.077, 4.775, 24.004], [-0.096, 2.809, 23.928], [-4.996, 7.763, 24.012], [-1.129, 5.732, 24.037], [-6.991, 3.795, 23.908], [-3.051, 1.878, 24.03]]}, "structure_relaxed_in_r2scan": {"lattice_angstrom": [[3.921, 7.841, 0.0], [-7.841, 3.921, 0.0], [0.972, -5.135, 43.238]], "species": ["Se", "Se", "Se", "Se", "La", "La", "La", "La", "Ge", "Ge", "Ge", "Ge", "Ge", "Si", "Si", "Si", "Si", "Si", "Ge", "Ge", "Ge", "Ge", "Ge", "Si", "Si", "Si", "Si", "Si", "Ge", "Ge", "Ge", "Ge", "Ge", "Si", "Si", "Si", "Si", "Si", "Ge", "Ge", "Ge", "Ge", "Ge", "Si", "Si", "Si", "Si", "Si", "Ge", "Ge", "Ge", "Ge", "Ge", "Si", "Si", "Si", "Si", "Si", "Ge", "Ge", "Ge", "Ge", "Ge", "Si", "Si", "Si", "Si", "Si", "Ge", "Ge", "Ge", "Ge", "Ge", "Si", "Si", "Si", "Si", "Si", "Ge", "Ge", "Ge", "Ge", "Ge", "Si", "Si", "Si", "Si", "Si", "Ge", "Ge", "Ge", "Ge", "Ge", "Si", "Si", "Si", "Si", "Si", "Ge", "Ge", "Ge", "Ge", "Ge", "La", "La", "La", "La", "Se", "Se", "Se", "Se", "La", "La", "La", "La", "Se", "Se", "Se", "Se", "La", "La", "La", "La", "Se", "Se", "Se", "Se", "La", "La", "La", "La", "Se", "Se", "Se", "Se"], "cartesian_positions_angstrom": [[-0.778, 7.996, -16.386], [0.905, 1.921, -16.374], [-3.369, 4.143, -16.42], [2.819, 5.965, -16.198], [-1.966, 1.515, -15.938], [-2.138, 10.758, -15.679], [-4.116, 6.955, -15.377], [0.24, 5.822, -14.218], [-2.066, 7.914, -13.36], [-1.924, 3.334, -13.247], [-5.806, 4.626, -13.171], [1.938, 8.413, -13.109], [-5.914, 7.261, -13.034], [-0.124, 7.961, -11.852], [-3.868, 3.95, -11.859], [0.036, 0.131, -11.841], [-3.89, 7.778, -11.79], [-0.055, 3.763, -11.72], [-3.925, 9.836, -10.518], [-0.007, 5.896, -10.499], [-3.998, 2.036, -10.394], [-3.828, 5.852, -10.372], [0.004, 1.904, -10.241], [1.968, 5.904, -9.098], [-2.023, 9.822, -9.022], [-1.908, 5.881, -8.999], [-2.02, 1.959, -8.988], [-5.812, 5.862, -8.984], [1.981, 3.944, -7.663], [-1.956, 7.854, -7.636], [1.931, 7.825, -7.637], [-1.949, 3.922, -7.613], [-5.886, 3.915, -7.602], [-0.01, 7.843, -6.236], [-3.916, 3.92, -6.232], [-3.917, 7.846, -6.248], [-0.018, 0.0, -6.243], [0.021, 3.918, -6.248], [-3.921, 1.96, -4.852], [-3.921, 5.881, -4.852], [-3.921, 9.802, -4.852], [0.0, 1.96, -4.852], [0.0, 5.881, -4.852], [1.96, 5.881, -3.465], [-1.96, 1.96, -3.465], [-1.96, 5.881, -3.465], [-1.96, 9.802, -3.465], [-5.881, 5.881, -3.465], [1.96, 7.841, -2.079], [-1.96, 3.921, -2.079], [-1.96, 7.841, -2.079], [-5.881, 3.921, -2.079], [1.96, 3.921, -2.079], [-3.921, 7.841, -0.693], [0.0, 0.0, -0.693], [0.0, 3.921, -0.693], [0.0, 7.841, -0.693], [-3.921, 3.921, -0.693], [-3.921, 9.802, 0.693], [0.0, 1.96, 0.693], [0.0, 5.881, 0.693], [-3.921, 1.96, 0.693], [-3.921, 5.881, 0.693], [-1.96, 5.881, 2.079], [-1.96, 9.802, 2.079], [-5.881, 5.881, 2.079], [1.96, 5.881, 2.079], [-1.96, 1.96, 2.079], [-1.96, 7.841, 3.465], [-5.881, 3.921, 3.465], [1.96, 3.921, 3.465], [1.96, 7.841, 3.465], [-1.96, 3.921, 3.465], [0.0, 3.921, 4.852], [0.0, 7.841, 4.852], [-3.921, 3.921, 4.852], [-3.921, 7.841, 4.852], [0.0, 0.0, 4.852], [0.02, 5.865, 6.246], [-3.911, 1.958, 6.222], [-3.921, 5.885, 6.229], [-3.941, 9.811, 6.263], [-0.009, 1.964, 6.241], [-1.942, 9.869, 7.593], [-1.954, 5.822, 7.599], [-5.881, 5.932, 7.61], [-1.973, 1.897, 7.633], [1.944, 5.888, 7.704], [-1.9, 7.846, 8.852], [-5.849, 4.011, 8.98], [-2.029, 3.843, 9.003], [1.95, 3.913, 9.108], [1.934, 7.834, 9.126], [-3.758, 7.788, 10.33], [-7.773, 3.948, 10.4], [-0.124, 7.876, 10.449], [-3.946, 3.972, 10.465], [-0.114, 3.794, 10.463], [-3.332, 9.771, 11.646], [-0.568, 5.857, 11.715], [-0.698, 9.876, 11.777], [-3.331, 5.916, 11.852], [-0.06, 1.851, 11.969], [-5.815, 8.084, 12.822], [-6.948, 3.728, 14.0], [-2.907, 1.783, 14.28], [-1.502, 5.879, 14.542], [1.876, 6.738, 14.794], [-4.128, 4.474, 15.015], [-1.914, 8.748, 14.969], [-0.146, 3.149, 14.983], [-0.105, 2.849, 17.86], [-4.076, 4.768, 17.907], [1.849, 6.717, 17.781], [-2.078, 8.743, 17.86], [-3.03, 1.819, 17.792], [-7.01, 3.823, 17.746], [-1.127, 5.798, 17.822], [-5.007, 7.72, 17.885], [-6.983, 3.806, 20.88], [-3.06, 1.85, 20.905], [-5.019, 7.735, 20.933], [-1.11, 5.77, 20.926], [1.836, 6.755, 20.852], [-2.083, 8.708, 20.914], [-0.119, 2.834, 20.914], [-4.046, 4.786, 20.975], [-2.047, 8.719, 23.971], [1.814, 6.784, 23.922], [-4.077, 4.774, 24.048], [-0.103, 2.812, 23.971], [-4.996, 7.758, 24.034], [-1.13, 5.74, 24.034], [-6.992, 3.796, 23.934], [-3.051, 1.878, 24.035]]}}], "notes_on_the_results": {"notes": ["at hole barriers under 0.13 eV the Fermi level is inside r²SCAN's own valence band, whose holes may hold the barrier up"]}, "run_times": ["structure search with the learned potential PET-MAD (135 atoms): 421 s on 16 vCPUs (AMD EPYC).", "r²SCAN relaxation in our DFT code (135 atoms): 141 s on 16 vCPUs (AMD EPYC).", "r²SCAN single point in our DFT code (135 atoms): 1,266 s on 16 vCPUs (AMD EPYC)."]}